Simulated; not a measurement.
{"formula": "CuMnO2F2", "space_group": "Cmmm", "property": "relaxed structure and formation energy", "method": {"name": "r²SCAN+U+rVV10 (U = 1.7 eV on Mn)", "program": "dft", "known_error": "On oxides and halides with a U in our tests, it missed measured formation enthalpies by 0.03 eV per atom and volumes by 2% on average; but in 131 F-rich crystals, r²SCAN+rVV10, mostly without a U, made every volume smaller than the measured one, by 6% on average. Its competing phases and elements may have used one too. Put on one zero, their energies agreed within 0.13 meV per atom in nine of ten, but about one magnetic run in fifty ended in another state."}, "notes": ["A learned potential took the relaxation's first steps, and DFT finished it. No distortion of lower symmetry was looked for, except any that an order of spins or orbitals brings, so the crystal may be unstable against one.", "The hull is built from a list of measured and predicted phases of these elements, in the same method. Most of those were relaxed by a learned potential and then loosely by DFT, which in a few left the potential's cell as it was.", "The energies of the metals with a U, and of O₂, F₂ and Cl₂, each have a shift that is fitted to measured formation enthalpies.", "In our tests on fluorides of Cr and Co, the method favoured the metal's higher valence by about 0.2 eV per metal atom, which bears on the energy above the hull.", "The states at the Fermi level are averaged over about 0.1 eV.", "The formation energy is relative to fcc Cu, Mn's fitted energy, O₂'s fitted energy and F₂'s fitted energy.", "Our list of phases has no other structure of this formula, so none was compared.", "r²SCAN binds monovalent Cu in oxides too weakly against divalent Cu and the metal, by about 0.1 eV for each Cu atom in our test against measurement. So it makes Cu₂O unstable against CuO and Cu, though the real one is stable.", "r²SCAN+U+rVV10 can choose the wrong magnetic order, or give one to a crystal that really has none."], "caution": "Some of these results are doubtful; see the notes after them.", "structure": {"cell": {"a": 6.028, "b": 7.577, "c": 2.925}, "sites": [["Cu", "2a", 0, 0, 0], ["Mn", "2c", 0.5, 0, 0.5], ["O", "4h", 0.1918, 0, 0.5], ["F", "4i", 0, 0.3305, 0]], "relaxed_in": "r²SCAN+U+rVV10 (U = 1.7 eV on Mn)", "before_relaxation": {"source": "a calculated one, made by putting other elements into a structure from the Materials Project or the Crystallography Open Database and relaxing it with the learned potential PET-OMat", "space_group": "Cmmm", "cell": {"a": 6.145, "b": 8.069, "c": 2.952}, "sites": [["Cu", "2a", 0, 0, 0], ["Mn", "2c", 0.5, 0, 0.5], ["O", "4h", 0.1883, 0, 0.5], ["F", "4i", 0, 0.3335, 0]]}}, "values": {"formation_energy_eV_per_atom": -1.73, "energy_above_hull_meV_per_atom": 111, "band_gap_eV": 0.0, "states_at_fermi_level_per_eV_per_atom": 0.29, "unenhanced_sommerfeld_coefficient_mJ_per_K2_per_mol_of_atoms": 0.68, "density_g_per_cm3": 4.69, "volume_Å3_per_atom": 11.13, "magnetic_order": "antiferromagnetic", "kind_of_order_is_decided_in_this_method": false, "net_moment_μB_per_formula_unit": 0.0, "dimensions_of_bonding": 2, "is_polar": false, "nearest_neighbours_Å": {"Cu–O": 1.86, "Mn–O": 1.86, "Mn–F": 1.95}, "neighbours": {"Cu": "4 O at 1.86 Å and 2 F at 2.50 Å [CuO₄ square, angles 77 to 103°]", "Mn": "2 O at 1.86 Å and 4 F at 1.95 Å [MnO₂F₄ octahedron, angles 83 to 97°]", "O": "1 Mn at 1.86 Å and 2 Cu at 1.86 Å", "F": "2 Mn at 1.95 Å (97° apart) and 1 Cu at 2.50 Å"}, "shortest_distances_of_other_pairs_Å": {"Cu–Cu": 2.92, "Mn–Mn": 2.92, "Cu–Mn": 3.35}, "lowest_mixture_of_other_formulas": [{"formula": "CuF2", "space_group": "P2_1/c", "share_of_atoms": 0.5, "formation_energy_eV_per_atom": -1.835, "structure_is_from": "the Materials Project"}, {"formula": "MnO2", "space_group": "P4_2/mnm", "share_of_atoms": 0.5, "formation_energy_eV_per_atom": -1.849, "structure_is_from": "the Materials Project"}], "energy_above_that_mixture_meV_per_atom": 111}, "notes_on_the_results": {"notes": ["The strongest bonds, judged by their lengths, form layers, and the shortest contact between those is Cu–F at 2.50 Å. The longer bonds between the layers would make it count as three-dimensional if all were about 0.1 Å shorter, so calling it layered says little about how firmly the layers hold.", "The magnetic order is undecided, since the lowest states are too close to rank with confidence.", "Occupations of the d shells' natural orbitals, out of 1 for each spin, with U = 1.7 eV on Mn: Mn, majority 1.00, 0.99, 0.98, 0.81, 0.49 and minority 0.25, 0.15, 0.13, 0.08, 0.05.", "The electrons with a U may settle in several states, and this is the lowest that a search found in this cell.", "It has no gap, as the valence and conduction bands overlap, by at least 0.56 eV.", "The crystal comes out as a metal with its U, which suits insulators: a U favours moments, and an order of charges or orbitals that would open a gap can be missed."]}, "run_times": {"relaxation_and_ground_state": ["r²SCAN+U+rVV10 single point, 14 runs (spin-polarised): from 7 s (6 atoms, 250 k-points, light settings) to 14 s (12 atoms, 5×5×5 k-mesh, light settings) on 4 vCPUs, summing to 2.2 min.", "r²SCAN+U+rVV10 single point, 5 runs (spin-polarised, light settings): from 6 s (12 atoms, 144 k-points) to 15 s (24 atoms, 72 k-points) on 16 vCPUs (AMD EPYC), summing to 50 s.", "r²SCAN+U+rVV10 search for the lowest filling of the orbitals, 2 runs (spin-polarised, light settings): 9 s (6 atoms, 45 k-points) and 11 s (12 atoms, 20 k-points) on 4 vCPUs (AMD EPYC).", "r²SCAN+U+rVV10 relaxation, 6 runs (spin-polarised): from 17 s (6 atoms, 504 k-points, 9 steps) to 1.8 min (24 atoms, 400 k-points, 9 steps) on 16 vCPUs, summing to 3.8 min.", "r²SCAN+U+rVV10 single point with band energies, 4 runs (12 atoms, 800 k-points, spin-polarised): from 14 s (bands at 28 k-points) to 41 s (bands at 916 k-points) on 16 vCPUs (AMD EPYC), summing to 96 s.", "Together these used 1.8 vCPU-hours."]}}